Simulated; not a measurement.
{"formula": "Ni3Pt4Si", "space_group": "I4/mmm", "property": "optical response and colour of a metal", "method": {"name": "r²SCAN", "program": "dft", "known_error": "In our tests on 21 metals, its reflectance near 633 nm missed the measured one by 4 percentage points in the median, but by 19 to 28 in copper, TiN and AuAl₂, and in an earlier test by 38 in VN."}, "notes": ["The spectrum is that of independent particles, without local fields or spin–orbit coupling. The free electrons' damping isn't calculated, but taken as 0.1 eV. The transitions between bands are smeared by 0.1 eV, and their lifetimes, which would smooth peaks and dips, are left out.", "A reflectance is a flat surface's at normal incidence, and the colour is that of its mirror reflection in daylight. They and ε are means over polarisations. The film is free-standing and has that mean ε, and the sunlight is AM1.5G. The sphere is far smaller than the wavelength, and a value for a range is a mean over photon energy.", "These are the figures of the magnetic order that is given, and can change much with that order. The plasma energy and colour can be far off if the moments are false.", "The lowest plasmon is taken as the first energy at which ε₁ rises through zero with an ε₂ under 2, or under 5 if that zero is sharp. The strongest peak of energy loss can lie far higher. Over 8 eV ε₁ often grazes zero, so the plasmon can be many eV wide, and another zero could have counted. Its energy hasn't been tested against measurement.", "The remaining notes are on the crystal's structure and ground state.", "r²SCAN can give a metal moments that are too large, or that the real one lacks, and can choose the wrong order."], "values": {"unscreened_plasma_energy_of_free_electrons_eV": 5.06, "polarisation_of_plasmon_and_onset": "none, as they are those of the mean ε", "lowest_plasmon_eV": 16.19, "interband_onset_eV": null, "reflectance_percent": {"450 nm": 60, "550 nm": 59, "633 nm": 63, "650 nm": 63}, "permittivity_at_633_nm": {"ε1": -7.0, "ε2": 25}, "interband_ε2": {"0.5 eV": 63, "0.75 eV": 58, "1 eV": 54, "1.25 eV": 38, "1.5 eV": 29, "2 eV": 24, "3 eV": 15, "5 eV": 6.0}, "plasmonic_quality_−ε1/ε2_at_633_nm": 0.28, "colour_CIELAB": {"L*": 82, "a*": 3, "b*": 0, "C*": 3}, "sunlight_absorbed_by_an_opaque_piece_percent": 34, "daylight_through_a_10_nm_film_percent": 20, "width_of_hyperbolic_range_eV": 0.0, "absorption_of_a_small_sphere_in_water_um2_per_um3": {"400 to 700 nm": 14, "700 to 1350 nm": 3.9}, "mean_interband_ε2_from_800_to_2500_nm": 48}, "structure": {"cell": {"a": 3.866, "c": 14.087}, "sites": [["Ni", "2a", 0, 0, 0], ["Ni", "4e", 0, 0, 0.2487], ["Pt", "8g", 0, 0.5, 0.1215], ["Si", "2b", 0, 0, 0.5]], "relaxed_in": "r²SCAN", "starting_structure": "a calculated one from the Alexandria database"}, "ground_state": {"method": "r²SCAN", "program": "dft", "energy_above_hull_meV_per_atom": 74, "magnetic_order": "ferromagnetic"}, "notes_on_the_results": {"notes": ["The free electrons' plasma energy is 5.06 eV (5.0 across c and 5.1 along c). The mean ε₁ first rises through zero at 5.52 eV, but with an ε₂ of 5.4 that is too damped to count as a plasmon. The lowest zero that is sharp, or has little loss, is the plasmon at 16.19 eV.", "Up to 8 eV, the mean ε₂ of the transitions between bands has a local peak of 6.7 at 6.7 eV. It is already over 1 at 0.3 eV, the lowest energy that is looked at, so no onset is given. A clear window, in which it stays under 1 just above the plasmon, is looked for only where the plasmon lies under 5 eV.", "At 633 nm, depending on the polarisation, it reflects 64% across c and 61% along c, a contrast of 3 points.", "The absorption of a small sphere of it in water has no strong, clear peak between 0.5 and 5 eV, but rises to 76 μm² per μm³ by 5 eV. The sphere's plasmon needs ε₁ near −3.5 and a small ε₂.", "From 7.36 eV to 7.62 eV, ε₁ is negative for one polarisation and positive for another, and that is the widest of several such stretches. But to count as hyperbolic it has to be larger in size than ε₂ in both, and no such range is 0.05 eV wide. Within that stretch it comes nearest at 7.43 eV, where ε is 0.25 + 5.6i across c and −0.31 + 6.7i along c."]}, "run_times": {"this_property": ["r²SCAN single point with independent-particle optics (8 atoms, 972 k-points, 486-point k-mesh for the optics, 137 bands, k·p interpolation between the k-points, spin-polarised): 3.5 min on 4 vCPUs (AMD EPYC)."]}}